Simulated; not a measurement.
{"material": "YGa₂ on BeTe(001)", "family": "metallic compounds on III–V and II–VI semiconductors", "design": {"semiconductor": "BeTe", "face": "(001)", "contact": "YGa2"}, "name": "YGa₂ on BeTe(001)", "semiconductor": "BeTe", "semiconductor_face": "(001)", "contact": "YGa2", "contact_structure": "relaxed from COD 1523117", "contact_space_group": "P6/mmm", "spin": "none, so any magnetic order is left out", "terminating_element": null, "segregated_element": null, "method": "Periodic cells of alternating semiconductor and contact, each with two interfaces and its own orientation of the contact, which takes the strain. The learned potential PET-MAD chose each cell's endings and arrangement. Our DFT code then relaxed all but the semiconductor's middle in r²SCAN (PAW, 480 eV). A barrier joins r²SCAN's Fermi level to the bulk's HSE06 band edges through the electrostatic potential in that middle, with spin–orbit coupling in the valence edge. It and the interface energy are means of the cell's two interfaces. The interface energy is against the bulk semiconductor and the strained contact, whose strain energy is the learned potential's, at the chemical potentials given, which are in the middle of any range that is left free, and against the pure element for any added atoms. That with no reservoir has each cell at the potentials that favour it least, of those that the two crystals allow. A relaxation has settled once its forces are under 0.12 eV/Å and the next step promises under 0.03 eV, or once they are under 0.35 eV/Å and two steps have gained under 0.03 eV.", "check_against_measurements": {"summary": "This method failed its comparison with measurements on such contacts. Against 47 published barriers of cleanly laid contacts on III–V crystals, nearly all pure metals and two on an antimony-covered face, it was 0.30 eV off (root mean square), and 0.19 eV too low on average. The difference between two contacts on one crystal was 0.22 eV off, which is worse than the 0.17 eV of predicting none, though the difference between two semiconductors under one metal did beat that. These compounds, the ordered alloys and interface energies are unchecked. So these values are this method's, and aren't known to be a real contact's.", "properties": {}}, "notes": ["every interface is clean and at 0 K; the search lets the outer 3 to 4 Å of each crystal mix, which for a reactive metal can take up most or all of the contact, as that may be only 11 Å thick", "the search is short and can miss the lowest arrangement, and the barriers have no image lowering or band bending", "the k-mesh is shifted to leave out the zone's centre, so states at a band's very edge aren't sampled; a negative barrier means that the Fermi level lies in the band, and its size is rough", "VASP supplied the band edges' small steps from the k-mesh to the true extrema, and the spin–orbit shift", "the comparison with measurements above has no II–VI crystal; in a separate one, electron barriers on ZnS, ZnTe and CdTe were nearly 0.4 eV too low"], "caution": "Some of these results are doubtful; see the notes after them.", "electron_barrier_eV": 1.74, "hole_barrier_eV": 0.67, "hse06_band_gap_eV": 2.41, "interface_energy_J_per_m2": -0.01, "interface_energy_with_no_reservoir_J_per_m2": 0.93, "values_are": "means over the cells", "cells_without_a_result": 0, "barrier_standard_error_eV": 0.47, "barrier_standard_error_is": "from these cells' scatter", "chemical_potentials_against_the_elements_eV": {"Be": -0.47, "Te": -0.47, "Y": -1.18, "Ga": -0.59}, "cells": [{"contact_face": "(10-10)", "contact_strains_percent": [-3.3, -4.1], "area_angstrom2": 64.1, "formula": "Be32Ga24Te36Y16", "electron_barrier_eV": 2.21, "hole_barrier_eV": 0.19, "interface_energy_J_per_m2": -0.14, "k_mesh": [4, 4, 1], "largest_force_eV_per_angstrom": 0.06, "relaxation_settled": true, "thickest_mixed_layer_angstrom": 0.0, "contact_atoms": 40, "contact_atoms_over_3.6_angstrom_from_the_semiconductors": 32, "structure_from_the_learned_potential": {"lattice_angstrom": [[8.005, 0.0, 0.0], [0.0, 8.005, 0.0], [1.99, 0.01, 38.441]], "species": ["Ga", "Ga", "Ga", "Ga", "Ga", "Ga", "Ga", "Ga", "Y", "Y", "Y", "Y", "Te", "Te", "Te", "Te", "Be", "Be", "Be", "Be", "Te", "Te", "Te", "Te", "Be", "Be", "Be", "Be", "Te", "Te", "Te", "Te", "Be", "Be", "Be", "Be", "Te", "Te", "Te", "Te", "Be", "Be", "Be", "Be", "Te", "Te", "Te", "Te", "Be", "Be", "Be", "Be", "Te", "Te", "Te", "Te", "Be", "Be", "Be", "Be", "Te", "Te", "Te", "Te", "Be", "Be", "Be", "Be", "Te", "Te", "Te", "Te", "Be", "Be", "Be", "Be", "Te", "Te", "Te", "Te", "Y", "Y", "Y", "Y", "Ga", "Ga", "Ga", "Ga", "Ga", "Ga", "Ga", "Ga", "Y", "Y", "Y", "Y", "Ga", "Ga", "Ga", "Ga", "Ga", "Ga", "Ga", "Ga", "Y", "Y", "Y", "Y"], "cartesian_positions_angstrom": [[2.006, 8.001, -16.143], [6.008, 8.001, -16.143], [6.008, 3.999, -16.142], [2.006, 3.999, -16.142], [2.014, 6.0, -14.769], [6.018, 6.0, -14.769], [2.014, 1.998, -14.769], [6.018, 1.998, -14.769], [0.014, 4.001, -13.668], [4.016, 4.001, -13.668], [0.014, 8.004, -13.667], [4.017, 8.004, -13.668], [0.003, 6.004, -11.318], [8.008, 2.002, -11.318], [4.006, 2.002, -11.318], [4.006, 6.005, -11.319], [6.005, 2.003, -9.927], [6.005, 6.005, -9.927], [2.003, 2.003, -9.927], [2.003, 6.006, -9.928], [6.007, 4.004, -8.489], [6.007, 8.006, -8.49], [2.005, 0.001, -8.49], [2.005, 4.005, -8.491], [4.005, 4.004, -7.082], [8.008, 0.002, -7.082], [4.005, 0.002, -7.082], [8.008, 4.004, -7.082], [4.003, 6.004, -5.659], [4.004, 2.002, -5.658], [0.001, 6.004, -5.659], [0.001, 2.002, -5.658], [6.004, 2.001, -4.245], [6.004, 6.004, -4.245], [2.001, 2.001, -4.245], [2.001, 6.004, -4.245], [6.004, 4.002, -2.83], [6.004, 8.005, -2.83], [2.001, 4.002, -2.83], [2.001, 8.005, -2.83], [0.0, 0.0, -1.415], [0.0, 4.002, -1.415], [4.002, 0.0, -1.415], [4.002, 4.002, -1.415], [0.0, 2.001, 0.0], [0.0, 6.004, 0.0], [4.002, 2.001, 0.0], [4.002, 6.004, 0.0], [2.001, 6.004, 1.415], [2.001, 2.001, 1.415], [6.004, 6.004, 1.415], [6.004, 2.001, 1.415], [2.001, 8.005, 2.83], [2.001, 4.002, 2.83], [6.004, 8.005, 2.83], [6.004, 4.002, 2.83], [4.002, 4.002, 4.245], [4.002, 0.0, 4.245], [8.005, 4.002, 4.245], [8.005, 0.0, 4.245], [4.0, 6.002, 5.657], [4.0, 2.0, 5.657], [-0.0, 6.002, 5.657], [-0.0, 2.0, 5.657], [1.999, 6.003, 7.083], [6.001, 6.003, 7.081], [6.001, 2.0, 7.081], [1.999, 2.0, 7.083], [6.001, 8.002, 8.488], [6.0, 4.0, 8.487], [1.998, -0.002, 8.49], [1.998, 3.999, 8.489], [3.999, 8.001, 9.925], [8.0, -0.003, 9.925], [3.998, 3.999, 9.924], [8.0, 3.999, 9.924], [8.0, 5.999, 11.314], [3.997, 1.997, 11.313], [3.997, 5.999, 11.314], [7.999, 1.997, 11.313], [6.004, 2.009, 13.655], [6.004, 6.011, 13.655], [2.002, 6.011, 13.655], [2.002, 2.009, 13.655], [-0.001, 4.008, 14.741], [4.001, 4.008, 14.741], [4.001, 0.006, 14.741], [-0.001, 0.006, 14.741], [8.0, 6.009, 16.116], [3.998, 6.009, 16.116], [3.999, 2.007, 16.116], [-0.004, 2.007, 16.116], [2.001, 4.008, 17.33], [2.001, 0.006, 17.33], [6.003, 4.008, 17.33], [6.003, 0.006, 17.33], [3.999, 2.009, 18.564], [4.0, 6.011, 18.564], [-0.003, 2.009, 18.564], [-0.003, 6.011, 18.564], [3.997, 4.01, 19.853], [3.997, 0.008, 19.853], [-0.004, 4.01, 19.853], [-0.004, 0.008, 19.853], [2.0, 6.009, 21.087], [2.0, 2.007, 21.087], [6.002, 6.009, 21.087], [6.002, 2.007, 21.087]]}, "structure_relaxed_in_r2scan": {"lattice_angstrom": [[8.005, 0.0, 0.0], [0.0, 8.005, 0.0], [1.992, 0.004, 38.461]], "species": ["Ga", "Ga", "Ga", "Ga", "Ga", "Ga", "Ga", "Ga", "Y", "Y", "Y", "Y", "Te", "Te", "Te", "Te", "Be", "Be", "Be", "Be", "Te", "Te", "Te", "Te", "Be", "Be", "Be", "Be", "Te", "Te", "Te", "Te", "Be", "Be", "Be", "Be", "Te", "Te", "Te", "Te", "Be", "Be", "Be", "Be", "Te", "Te", "Te", "Te", "Be", "Be", "Be", "Be", "Te", "Te", "Te", "Te", "Be", "Be", "Be", "Be", "Te", "Te", "Te", "Te", "Be", "Be", "Be", "Be", "Te", "Te", "Te", "Te", "Be", "Be", "Be", "Be", "Te", "Te", "Te", "Te", "Y", "Y", "Y", "Y", "Ga", "Ga", "Ga", "Ga", "Ga", "Ga", "Ga", "Ga", "Y", "Y", "Y", "Y", "Ga", "Ga", "Ga", "Ga", "Ga", "Ga", "Ga", "Ga", "Y", "Y", "Y", "Y"], "cartesian_positions_angstrom": [[2.008, 8.004, -16.149], [6.01, 8.004, -16.149], [6.01, 4.002, -16.149], [2.008, 4.002, -16.149], [2.009, 6.003, -14.804], [6.012, 6.003, -14.804], [2.009, 2.001, -14.804], [6.012, 2.001, -14.804], [0.008, 4.003, -13.633], [4.011, 4.003, -13.633], [0.008, 8.005, -13.633], [4.011, 8.005, -13.633], [0.003, 6.004, -11.329], [8.007, 2.002, -11.329], [4.004, 2.002, -11.329], [4.004, 6.004, -11.329], [6.006, 2.003, -9.905], [6.006, 6.005, -9.905], [2.003, 2.003, -9.904], [2.003, 6.005, -9.904], [6.006, 4.004, -8.499], [6.006, 8.006, -8.499], [2.003, 0.002, -8.498], [2.003, 4.004, -8.498], [4.004, 4.003, -7.079], [8.006, 0.001, -7.079], [4.004, 0.001, -7.079], [8.006, 4.003, -7.079], [4.003, 6.004, -5.666], [4.003, 2.002, -5.666], [0.001, 6.004, -5.665], [0.001, 2.002, -5.666], [6.004, 2.001, -4.245], [6.004, 6.004, -4.245], [2.001, 2.001, -4.245], [2.001, 6.004, -4.245], [6.004, 4.002, -2.83], [6.004, 8.005, -2.83], [2.001, 4.002, -2.83], [2.001, 8.005, -2.83], [0.0, 0.0, -1.415], [0.0, 4.002, -1.415], [4.002, 0.0, -1.415], [4.002, 4.002, -1.415], [0.0, 2.001, 0.0], [0.0, 6.004, 0.0], [4.002, 2.001, 0.0], [4.002, 6.004, 0.0], [2.001, 6.004, 1.415], [2.001, 2.001, 1.415], [6.004, 6.004, 1.415], [6.004, 2.001, 1.415], [2.001, 8.005, 2.83], [2.001, 4.002, 2.83], [6.004, 8.005, 2.83], [6.004, 4.002, 2.83], [4.002, 4.002, 4.245], [4.002, 0.0, 4.245], [8.005, 4.002, 4.245], [8.005, 0.0, 4.245], [4.002, 6.004, 5.665], [4.002, 2.001, 5.665], [-0.001, 6.004, 5.665], [-0.001, 2.001, 5.665], [2.0, 6.002, 7.078], [6.002, 6.002, 7.078], [6.003, 2.0, 7.078], [2.0, 2.0, 7.078], [6.002, 8.003, 8.496], [6.002, 4.001, 8.498], [2.0, -0.002, 8.496], [2.0, 4.001, 8.498], [4.001, 8.002, 9.905], [8.003, -0.003, 9.905], [4.001, 4.0, 9.906], [8.003, 4.0, 9.906], [8.003, 6.002, 11.325], [4.0, 1.999, 11.325], [4.0, 6.002, 11.325], [8.003, 1.999, 11.325], [6.002, 2.004, 13.63], [6.002, 6.006, 13.63], [1.999, 6.006, 13.63], [1.999, 2.004, 13.63], [-0.001, 4.005, 14.769], [4.002, 4.005, 14.769], [4.002, 0.003, 14.769], [-0.001, 0.003, 14.769], [8.003, 6.006, 16.104], [4.0, 6.006, 16.104], [4.0, 2.004, 16.104], [-0.002, 2.004, 16.104], [1.999, 4.005, 17.371], [1.999, 0.003, 17.371], [6.001, 4.005, 17.371], [6.001, 0.003, 17.371], [4.001, 2.005, 18.562], [4.001, 6.007, 18.562], [-0.001, 2.005, 18.562], [-0.001, 6.007, 18.562], [4.0, 4.006, 19.85], [4.0, 0.003, 19.85], [-0.002, 4.006, 19.85], [-0.002, 0.003, 19.85], [1.999, 6.007, 21.076], [1.999, 2.005, 21.076], [6.001, 6.007, 21.075], [6.001, 2.005, 21.075]]}}, {"contact_face": "(10-10)", "contact_strains_percent": [-3.3, -4.1], "area_angstrom2": 80.1, "formula": "Be40Ga30Te45Y22", "electron_barrier_eV": 1.27, "hole_barrier_eV": 1.14, "interface_energy_J_per_m2": 0.12, "k_mesh": [4, 4, 1], "largest_force_eV_per_angstrom": 0.058, "relaxation_settled": true, "thickest_mixed_layer_angstrom": 0.0, "contact_atoms": 52, "contact_atoms_over_3.6_angstrom_from_the_semiconductors": 40, "structure_from_the_learned_potential": {"lattice_angstrom": [[4.002, 8.005, 0.0], [-8.005, 4.002, 0.0], [-3.624, 0.799, 38.94]], "species": ["Ga", "Ga", "Ga", "Ga", "Ga", "Ga", "Ga", "Ga", "Ga", "Ga", "Y", "Y", "Y", "Y", "Y", "Y", "Te", "Te", "Te", "Te", "Te", "Be", "Be", "Be", "Be", "Be", "Te", "Te", "Te", "Te", "Te", "Be", "Be", "Be", "Be", "Be", "Te", "Te", "Te", "Te", "Te", "Be", "Be", "Be", "Be", "Be", "Te", "Te", "Te", "Te", "Te", "Be", "Be", "Be", "Be", "Be", "Te", "Te", "Te", "Te", "Te", "Be", "Be", "Be", "Be", "Be", "Te", "Te", "Te", "Te", "Te", "Be", "Be", "Be", "Be", "Be", "Te", "Te", "Te", "Te", "Te", "Be", "Be", "Be", "Be", "Be", "Te", "Te", "Te", "Te", "Te", "Be", "Be", "Be", "Be", "Be", "Te", "Te", "Te", "Te", "Te", "Y", "Y", "Y", "Y", "Y", "Y", "Ga", "Ga", "Ga", "Ga", "Ga", "Ga", "Ga", "Ga", "Ga", "Ga", "Y", "Y", "Y", "Y", "Y", "Ga", "Ga", "Ga", "Ga", "Ga", "Ga", "Ga", "Ga", "Ga", "Ga", "Y", "Y", "Y", "Y", "Y"], "cartesian_positions_angstrom": [[-5.641, 4.778, -16.439], [-2.365, 7.217, -16.447], [-0.002, 4.004, -16.4], [0.798, 9.564, -16.303], [3.204, 6.437, -16.316], [1.201, 2.404, -15.036], [-1.192, 5.606, -15.029], [-4.461, 3.184, -15.014], [-3.537, 8.82, -15.022], [2.005, 8.002, -14.768], [-4.0, 6.001, -14.21], [-1.643, 2.902, -13.983], [1.645, 5.1, -13.984], [-7.156, 3.658, -13.931], [-0.849, 8.346, -13.926], [2.002, 8.006, -11.735], [-3.968, 2.195, -11.429], [-4.033, 9.819, -11.432], [0.05, 2.089, -11.419], [-0.045, 5.918, -11.417], [-4.0, 6.009, -11.285], [-2.001, 10.006, -9.959], [-2.044, 6.006, -9.931], [-5.957, 6.0, -9.931], [-1.964, 2.127, -9.853], [1.964, 5.878, -9.852], [-6.029, 3.989, -8.544], [-1.97, 8.018, -8.544], [2.005, 8.004, -8.506], [-1.99, 4.052, -8.455], [-6.009, 7.954, -8.454], [-7.977, 3.992, -7.08], [-3.97, 8.006, -7.085], [-4.032, 4.003, -7.085], [-0.023, 8.018, -7.08], [0.002, 4.003, -7.032], [-0.0, 10.011, -5.672], [-4.001, 6.003, -5.673], [-3.999, 10.001, -5.672], [-0.001, 1.986, -5.664], [0.004, 6.018, -5.665], [2.001, 6.004, -4.245], [-2.001, 2.001, -4.245], [-2.001, 6.004, -4.245], [-2.001, 10.006, -4.245], [-6.004, 6.004, -4.245], [2.001, 8.005, -2.83], [-2.001, 4.002, -2.83], [-2.001, 8.005, -2.83], [-6.004, 4.002, -2.83], [-6.004, 8.005, -2.83], [-4.002, 8.005, -1.415], [0.0, 0.0, -1.415], [0.0, 4.002, -1.415], [0.0, 8.005, -1.415], [-4.002, 4.002, -1.415], [-4.002, 10.006, 0.0], [0.0, 2.001, 0.0], [0.0, 6.004, 0.0], [0.0, 10.006, 0.0], [-4.002, 6.004, 0.0], [-2.001, 6.004, 1.415], [-2.001, 10.006, 1.415], [-6.004, 6.004, 1.415], [2.001, 6.004, 1.415], [-2.001, 2.001, 1.415], [-2.001, 8.005, 2.83], [-6.004, 4.002, 2.83], [-6.004, 8.005, 2.83], [2.001, 8.005, 2.83], [-2.001, 4.002, 2.83], [0.0, 4.002, 4.245], [0.0, 8.005, 4.245], [-4.002, 4.002, 4.245], [-4.002, 8.005, 4.245], [4.002, 8.005, 4.245], [0.011, 5.999, 5.662], [0.0, 10.004, 5.669], [-4.018, 6.005, 5.663], [-4.0, 10.005, 5.671], [-0.008, 1.999, 5.671], [-2.004, 6.004, 7.034], [2.008, 6.025, 7.078], [-2.002, 10.036, 7.082], [-6.018, 5.978, 7.08], [-2.005, 1.971, 7.086], [-1.953, 7.996, 8.453], [-2.058, 4.011, 8.455], [-6.008, 8.001, 8.506], [2.008, 7.971, 8.534], [-6.022, 4.027, 8.537], [-3.879, 7.98, 9.853], [-0.134, 4.025, 9.857], [0.002, 8.046, 9.929], [-4.018, 3.956, 9.933], [3.994, 7.999, 9.948], [-0.004, 10.002, 11.28], [-3.915, 5.961, 11.409], [-0.094, 6.043, 11.417], [-0.184, 2.014, 11.419], [-3.828, 9.98, 11.422], [1.992, 3.995, 11.739], [2.346, 6.852, 13.953], [-6.396, 5.136, 13.96], [-0.918, 4.36, 13.986], [-3.126, 7.631, 13.99], [-0.025, 9.996, 14.203], [1.98, 3.996, 14.771], [-1.218, 1.567, 15.038], [-2.828, 10.419, 15.041], [-0.436, 7.195, 15.031], [-3.614, 4.792, 15.022], [0.797, 5.561, 16.328], [-4.833, 6.437, 16.316], [3.981, 7.994, 16.42], [-2.399, 3.2, 16.437], [-1.646, 8.795, 16.45], [1.171, 8.387, 17.61], [-5.223, 3.605, 17.618], [0.388, 2.786, 17.568], [-2.018, 5.996, 17.585], [-4.433, 9.204, 17.563], [-1.64, 8.793, 18.87], [3.982, 7.976, 18.858], [-2.417, 3.208, 18.851], [-4.822, 6.409, 18.779], [0.774, 5.593, 18.806], [-0.41, 7.206, 20.145], [-2.827, 10.385, 20.173], [-1.238, 1.589, 20.093], [-3.627, 4.821, 20.102], [2.006, 4.004, 20.079], [2.377, 6.797, 21.354], [-0.04, 10.012, 21.382], [-6.436, 5.188, 21.343], [-0.807, 4.405, 21.344], [-3.202, 7.589, 21.386]]}, "structure_relaxed_in_r2scan": {"lattice_angstrom": [[4.002, 8.005, 0.0], [-8.005, 4.002, 0.0], [-3.624, 0.795, 38.937]], "species": ["Ga", "Ga", "Ga", "Ga", "Ga", "Ga", "Ga", "Ga", "Ga", "Ga", "Y", "Y", "Y", "Y", "Y", "Y", "Te", "Te", "Te", "Te", "Te", "Be", "Be", "Be", "Be", "Be", "Te", "Te", "Te", "Te", "Te", "Be", "Be", "Be", "Be", "Be", "Te", "Te", "Te", "Te", "Te", "Be", "Be", "Be", "Be", "Be", "Te", "Te", "Te", "Te", "Te", "Be", "Be", "Be", "Be", "Be", "Te", "Te", "Te", "Te", "Te", "Be", "Be", "Be", "Be", "Be", "Te", "Te", "Te", "Te", "Te", "Be", "Be", "Be", "Be", "Be", "Te", "Te", "Te", "Te", "Te", "Be", "Be", "Be", "Be", "Be", "Te", "Te", "Te", "Te", "Te", "Be", "Be", "Be", "Be", "Be", "Te", "Te", "Te", "Te", "Te", "Y", "Y", "Y", "Y", "Y", "Y", "Ga", "Ga", "Ga", "Ga", "Ga", "Ga", "Ga", "Ga", "Ga", "Ga", "Y", "Y", "Y", "Y", "Y", "Ga", "Ga", "Ga", "Ga", "Ga", "Ga", "Ga", "Ga", "Ga", "Ga", "Y", "Y", "Y", "Y", "Y"], "cartesian_positions_angstrom": [[-5.637, 4.782, -16.44], [-2.362, 7.223, -16.45], [0.003, 4.01, -16.399], [0.793, 9.569, -16.32], [3.197, 6.419, -16.33], [1.202, 2.404, -15.039], [-1.21, 5.599, -15.032], [-4.462, 3.176, -15.028], [-3.541, 8.829, -15.028], [2.002, 8.0, -14.8], [-4.003, 6.008, -14.226], [-1.628, 2.893, -14.023], [1.636, 5.105, -14.029], [-7.154, 3.644, -13.978], [-0.853, 8.356, -13.97], [2.001, 8.003, -11.805], [-3.978, 2.168, -11.389], [-4.027, 9.835, -11.388], [0.028, 2.094, -11.388], [-0.027, 5.904, -11.388], [-4.002, 6.0, -11.276], [-2.002, 10.004, -9.944], [-2.035, 6.005, -9.933], [-5.968, 5.999, -9.932], [-1.969, 2.096, -9.847], [1.968, 5.903, -9.847], [-6.019, 3.994, -8.517], [-1.985, 8.01, -8.517], [2.001, 8.002, -8.466], [-1.992, 4.04, -8.449], [-6.012, 7.963, -8.448], [-7.981, 3.992, -7.077], [-3.982, 8.002, -7.082], [-4.022, 4.003, -7.082], [-0.024, 8.013, -7.076], [0.0, 4.001, -7.041], [-0.002, 10.009, -5.66], [-4.002, 6.003, -5.659], [-4.0, 10.001, -5.66], [-0.0, 1.99, -5.652], [0.001, 6.013, -5.652], [2.001, 6.004, -4.245], [-2.001, 2.001, -4.245], [-2.001, 6.004, -4.245], [-2.001, 10.006, -4.245], [-6.004, 6.004, -4.245], [2.001, 8.005, -2.83], [-2.001, 4.002, -2.83], [-2.001, 8.005, -2.83], [-6.004, 4.002, -2.83], [-6.004, 8.005, -2.83], [-4.002, 8.005, -1.415], [0.0, 0.0, -1.415], [0.0, 4.002, -1.415], [0.0, 8.005, -1.415], [-4.002, 4.002, -1.415], [-4.002, 10.006, 0.0], [0.0, 2.001, 0.0], [0.0, 6.004, 0.0], [0.0, 10.006, 0.0], [-4.002, 6.004, 0.0], [-2.001, 6.004, 1.415], [-2.001, 10.006, 1.415], [-6.004, 6.004, 1.415], [2.001, 6.004, 1.415], [-2.001, 2.001, 1.415], [-2.001, 8.005, 2.83], [-6.004, 4.002, 2.83], [-6.004, 8.005, 2.83], [2.001, 8.005, 2.83], [-2.001, 4.002, 2.83], [0.0, 4.002, 4.245], [0.0, 8.005, 4.245], [-4.002, 4.002, 4.245], [-4.002, 8.005, 4.245], [4.002, 8.005, 4.245], [0.007, 6.002, 5.652], [-0.002, 10.005, 5.657], [-4.013, 6.004, 5.652], [-3.999, 10.007, 5.661], [-0.007, 1.999, 5.66], [-2.003, 6.001, 7.044], [2.006, 6.023, 7.076], [-1.998, 10.022, 7.082], [-6.014, 5.98, 7.077], [-2.009, 1.98, 7.081], [-1.964, 7.993, 8.454], [-2.047, 4.008, 8.453], [-6.008, 8.002, 8.471], [2.001, 7.985, 8.511], [-6.011, 4.016, 8.51], [-3.907, 7.989, 9.853], [-0.105, 4.011, 9.852], [0.004, 8.036, 9.937], [-4.015, 3.963, 9.936], [3.998, 7.999, 9.928], [-0.002, 10.002, 11.28], [-3.909, 5.985, 11.389], [-0.107, 6.013, 11.39], [-0.163, 1.999, 11.384], [-3.853, 9.997, 11.384], [1.994, 3.998, 11.81], [2.37, 6.857, 14.003], [-6.411, 5.137, 14.001], [-0.908, 4.36, 14.029], [-3.128, 7.632, 14.027], [-0.019, 9.994, 14.227], [1.984, 3.998, 14.801], [-1.225, 1.564, 15.065], [-2.811, 10.425, 15.057], [-0.426, 7.195, 15.027], [-3.615, 4.792, 15.023], [0.791, 5.572, 16.336], [-4.822, 6.427, 16.33], [3.987, 7.991, 16.43], [-2.402, 3.207, 16.448], [-1.643, 8.786, 16.455], [1.187, 8.389, 17.619], [-5.226, 3.6, 17.626], [0.391, 2.789, 17.581], [-2.019, 5.998, 17.589], [-4.435, 9.201, 17.579], [-1.637, 8.785, 18.866], [3.996, 7.987, 18.865], [-2.404, 3.215, 18.854], [-4.827, 6.4, 18.791], [0.766, 5.589, 18.812], [-0.399, 7.207, 20.132], [-2.819, 10.385, 20.156], [-1.242, 1.583, 20.096], [-3.638, 4.807, 20.096], [1.999, 4.002, 20.078], [2.379, 6.794, 21.329], [-0.04, 10.006, 21.372], [-6.426, 5.191, 21.344], [-0.821, 4.404, 21.347], [-3.2, 7.588, 21.37]]}}], "notes_on_the_results": {"notes": ["in cells 1 and 2 the two interfaces together are rich in the semiconductor's anions, as the search could choose among a face's endings and add atoms; a real contact with fewer to draw on could have another barrier", "a negative interface energy may mean that the two crystals gain by reacting, or may come from where a free chemical potential was put in its range. The barrier is that of the arrangements found, and another search could give a different one", "the search could add or remove atoms at the chemical potentials given, as if from a reservoir, and the interface energy includes what that gained; had the two crystals been their only source, with pure elements left over, the same cells would give 0.93 J/m², or less if those elements reacted in turn"]}, "run_times": ["structure search with the learned potential PET-MAD, 2 runs (108 to 137 atoms): 522 to 638 s each on 16 vCPUs (AMD EPYC).", "r²SCAN relaxation in our DFT code, 2 runs (108 to 137 atoms): 67 to 103 s each on 16 vCPUs (AMD EPYC).", "r²SCAN single point in our DFT code (108 atoms): 415 s on 16 vCPUs (AMD EPYC).", "r²SCAN single point in our DFT code (137 atoms): 203 s on 16 vCPUs (AMD EPYC)."]}